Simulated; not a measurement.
{"formula": "BiTeO4", "space_group": "C2", "property": "Seebeck coefficient against doping and temperature", "of": {"carriers": "holes"}, "method": {"name": "Boltzmann equation at a constant relaxation time, on r²SCAN's bands with spin–orbit coupling", "program": "The DFT code and BoltzTraP2 26.3.1", "known_error": "In our only tests with gaps over 1 eV in r²SCAN, on three oxides and TiCoSb, whose gaps reach 2.2 eV, it fell short of all 14 measured coefficients, typically by a third. Our checks add no k-points between the lines that a note describes, so a value can occasionally be off by several times what they show, above all where many bands cross near an edge, as in a supercell."}, "notes": ["Each mass is that of one parabolic band with as many holes and the same conductivity or Seebeck coefficient.", "The values without an axis are for grains of all orientations side by side. In so low a symmetry the axes are the conductivity's principal ones, which are found anew at each doping and temperature.", "While one sign of carrier conducts, the coefficient depends on how the relaxation time changes with energy, and not on its length. The second set of values has scattering in proportion to the density of states, which in doped crystals missed measurements by more, nearly always falling short, and sometimes had the wrong sign.", "The highest power factor is sought among the dopings of 10¹⁷ to 10²¹ per cm³ that give the coefficient the carriers' own sign, and leave the Fermi level within 0.5 eV of the gap.", "Doping only moves the Fermi level in the static crystal's bands, which is crude at 10²¹ per cm³. Phonon drag and polarons are left out, and whether the crystal can be so doped or so heated isn't calculated.", "The remaining notes are on the crystal's structure and ground state.", "With spin–orbit coupling a gap in r²SCAN is usually too narrow, so it needn't be nearer the real one than the gap without."], "values": {"net_doping_per_cm3": [1e+18, 1e+19, 1e+20, 1e+21], "seebeck_coefficient_microvolt_per_K": {"300 K": [655, 457, 262, 89], "600 K": [734, 535, 338, 147], "900 K": [776, 578, 380, 185]}, "seebeck_coefficient_with_scattering_by_density_of_states_microvolt_per_K": {"300 K": [596, 398, 203, 31], "600 K": [682, 484, 286, 98], "900 K": [734, 535, 338, 145]}, "seebeck_coefficient_by_axis_microvolt_per_K": {"best conducting": {"300 K": [650, 452, 256, 78], "600 K": [724, 525, 328, 136], "900 K": [768, 569, 371, 176]}, "second": {"300 K": [668, 470, 276, 109], "600 K": [749, 551, 353, 161], "900 K": [788, 590, 392, 195]}, "third": {"300 K": [657, 459, 265, 102], "600 K": [751, 552, 355, 167], "900 K": [792, 594, 395, 200]}}, "conductivity_over_relaxation_time_1e18_per_ohm_m_s": {"300 K": [0.017, 0.17, 1.7, 12], "600 K": [0.01, 0.1, 1.0, 8.2], "900 K": [0.007, 0.07, 0.69, 6.0]}, "conductivity_over_relaxation_time_by_axis_1e18_per_ohm_m_s": {"best conducting": {"300 K": [0.034, 0.34, 3.3, 23], "600 K": [0.019, 0.19, 1.9, 14], "900 K": [0.012, 0.12, 1.2, 10]}, "second": {"300 K": [0.012, 0.12, 1.1, 9.3], "600 K": [0.0079, 0.079, 0.78, 6.7], "900 K": [0.0058, 0.058, 0.57, 5.1]}, "third": {"300 K": [0.006, 0.06, 0.58, 4.2], "600 K": [0.0039, 0.039, 0.39, 3.3], "900 K": [0.0029, 0.029, 0.29, 2.6]}}, "fermi_level_below_the_valence_band_top_eV": {"300 K": [-0.14, -0.08, -0.01, 0.07], "600 K": [-0.34, -0.22, -0.1, 0.03], "900 K": [-0.57, -0.39, -0.21, -0.02]}, "conductivity_mass_in_electron_masses": {"300 K": [1.6, 1.6, 1.7, 2.3], "600 K": [2.7, 2.7, 2.8, 3.5], "900 K": [4.0, 4.0, 4.1, 4.7]}, "seebeck_mass_in_electron_masses": {"300 K": [3.5, 3.5, 3.5, 3.1], "600 K": [3.2, 3.2, 3.2, 3.0], "900 K": [3.0, 3.0, 3.0, 2.8]}, "highest_power_factor_over_relaxation_time_1e10_W_per_m_K2_s": {"300 K": 14, "600 K": 19, "900 K": 21}, "doping_at_that_power_factor_per_cm3": {"300 K": 3e+20, "600 K": 6e+20, "900 K": 9e+20}, "seebeck_coefficient_at_that_power_factor_microvolt_per_K": {"300 K": 173, "600 K": 190, "900 K": 192}, "gap_of_these_bands_eV": 2.82}, "structure": {"cell": {"a": 12.788, "b": 5.608, "c": 10.306, "beta": 114.56}, "sites": [["Bi", "2a", 0, 0, 0], ["Bi", "2b", 0, 0.0673, 0.5], ["Bi", "4c", 0.2251, 0.5085, 0.0986], ["Te", "4c", -0.0006, 0.552, 0.2493], ["Te", "4c", 0.2328, 0.6301, 0.6354], ["O", "4c", 0.0685, 0.767, 0.4058], ["O", "4c", 0.0784, 0.331, 0.9065], ["O", "4c", 0.1003, 0.6675, 0.1662], ["O", "4c", 0.0989, 0.3019, 0.3584], ["O", "4c", 0.1033, 0.7924, 0.874], ["O", "4c", 0.111, 0.4527, 0.6699], ["O", "4c", 0.1833, 0.9416, 0.6541], ["O", "4c", 0.1849, 0.148, 0.1585]], "relaxed_in": "r²SCAN", "starting_structure": "a calculated one from the Alexandria database"}, "ground_state": {"method": "r²SCAN", "program": "dft", "energy_above_hull_meV_per_atom": 0, "magnetic_order": "none"}, "notes_on_the_results": {"notes": ["The bands have a gap of 2.82 eV, against a gap of 3.00 eV without spin–orbit coupling.", "Within 0.3 eV of their top, the valence bands have maxima at the zone-boundary point k = (0.5, 0.5, −0.5) (2 valleys), at a point near k = (0.61, 0.35, −0.12) (4 valleys, in one spin–orbit branch, 0.15 eV lower), at a point near k = (1, 0.31, 0) (2 valleys, in one spin–orbit branch, 0.16 eV lower), at a point near k = (0.57, 0.31, −0.17) (4 valleys, in one spin–orbit branch, 0.17 eV lower) and further off at other points. Here k is in the reciprocal axes of the conventional cell. Valleys with a barrier of under 15 meV between them count as one. Where the coupling parts the spins, a valley that is named for a point may lie beside it. Where two bands cross, the interpolation can make the crossing look like a valley.", "The sums count the calculated bands' states within 1.2 eV of the band edges, with BoltzTraP2's limit on the Fermi function's argument (fd._FD_XMAX) set to 60. For the second set, our script finds the mean squared velocity at each energy in bins of 0.005 meV, on up to eight randomly shifted k-meshes.", "BoltzTraP2 interpolated the bands from 866 k-points that symmetry leaves distinct, and misses further points near the edges by about 1 meV. The crystal's lattice planes lie up to 9.4 Å apart, so each k-point near a band edge was put on a line of 12 across the zone, at right angles to those planes. As a check, the sums were repeated with lines of half as many, and with a Fourier series that is smoother from one line to the next, each time with other random shifts. That changes the given tables of Seebeck coefficients and conductivities by 2% or less, with a coefficient's size taken as at least 86 μV/K and at most 500.", "The remaining notes are on the crystal's structure and ground state.", "Without spin–orbit coupling, a wide gap in r²SCAN of an oxide of Bi is typically within about 10% of the measured edge of absorption."]}, "run_times": {"this_property": ["r²SCAN+SOC single point with band energies, 4 runs (24 atoms, 30 k-points): from 47 s (bands at 36 k-points) to 2.3 min (bands at 152 k-points) on 16 vCPUs (AMD EPYC), summing to 6.2 min.", "r²SCAN+SOC single point with band energies, 3 runs (24 atoms, 30 k-points, bands at 176 k-points): 6.0 to 6.3 min each on 16 vCPUs (Intel Xeon), summing to 18 min.", "BoltzTraP2, band interpolation and Boltzmann transport, 3 runs (24 atoms, 38 bands): from 19 s (644 irreducible k-points) to 21 s (866 irreducible k-points) on 4 vCPUs (AMD EPYC), summing to 61 s.", "BoltzTraP2, band interpolation and search for valleys (24 atoms, 38 bands, 344 irreducible k-points): 4 s on 4 vCPUs (Intel Xeon).", "Together these used 6.6 vCPU-hours."]}}